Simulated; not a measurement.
{"what": "the Cl 2p, In 3d and O 1s XPS lines at a defect", "defect": "a vacancy of O", "passivant": "2 Cl", "place": "1.2 Å into the amorphous InGaZnO₄ from interface 1, amorphous InGaZnO₄ under amorphous SiO₂", "stack": "amorphous SiO₂ on amorphous InGaZnO₄ (model 2)", "series": ["XPS lines: the passivants of one O vacancy (at O76, a vacancy of O) in a stack of amorphous SiO₂ on amorphous InGaZnO₄ (model 2), by the passivant"], "model": "The clean cell has 245 atoms and is 11.0 × 11.0 Å in the plane. It repeats 14 Å of amorphous InGaZnO₄ and 13 Å of amorphous SiO₂, with no vacuum. The periodic stack has 14 Å of amorphous InGaZnO₄ and 13 Å of amorphous SiO₂, with two abrupt interfaces and no hydrogen. Both glasses were melted and quenched together, with walls to keep their cations from mixing, on the learned potential NEP89, and then annealed on the learned potential PET-MAD, while a restraint kept the layers from polarising along the normal. This one was chosen from 8 that r²SCAN relaxed, by their energies, gaps, built-in fields and odd coordinations. r²SCAN aged it by keeping whichever of 280 local disturbances lowered it, and relaxed its atoms and its period at a fixed area. It is one model of many possible local structures.", "method": "XPS binding energies by ΔSCF in VASP 6.6.1, with plane waves to 420 eV and PAW potentials, in the screened hybrid HSE06, the meta-GGA r²SCAN and the GGA PBEsol, each self-consistent. A binding energy is the total energy with one core electron taken from one atom, less the ground state's, with the atoms held. The valence electrons relax about the hole. The hole is spherical and has no spin, and the other core electrons are frozen, so there are no multiplets, spin–orbit splittings, satellites or widths. The structures were relaxed beforehand in our DFT code's HSE06. The runs have the one k-point (¼, ¼, ¼). The electron leaves the cell, and the hole's periodic images are removed by this study's own solution of Komsa and Pasquarello's model, with the layers' calculated optical permittivities. That leaves a lone hole at its nearest interface, with the thick layer on each side going on for ever, and with any layer of under 8.5 Å between them as it is. No layer has free carriers. The defect has the lowest form that a search found near its site, from starts that were built by rule or proposed by learned potentials. It's named as it was built, and its bonds show what it became. Only a few of the added and near atoms have a hole. Most near ones were picked for a bond to an added atom or for the largest change of their potential in our DFT code, so they aren't typical. Each charge has the spin that a search for lower electronic states found in our DFT code, and keeps it with the hole. Of the charges that stayed at the defect, those given are up to three that HSE06 has lowest as the Fermi level crosses the upper half of the gap of amorphous InGaZnO₄, with the one at its top, and the neutral one of a bare O vacancy. None under −4 was tried, and those over +4 only for some impurities and added protons. The defect's own images are removed by that model too, with static permittivities, and its cell is lined up with the clean stack at the far atoms. The PAW files are Cl_GW, Ga_d, In_d, O, Si_GW and Zn. VASP's warning from BRMIX comes once, as a charged cell's run starts from neutral atoms' densities, and is harmless there. Where mixing didn't settle, a run went on by direct minimisation, and any error from FEXCP is that first try's.", "known_errors": "Against measurements, this study's HSE06 values (r²SCAN's at metals) were off on average by 0.32 eV (28.4%) in 55 shifts of atoms at interfaces or defects (with the right sign in 50 of the 51 of 0.3 eV or more), 0.33 eV (12.1%) in 16 shifts between layers (with the right sign in 16 of the 16 of 0.3 eV or more) and 0.42 eV (42% of a typical shift of 1 eV) in 38 lines counted from another element's or from a metal's Fermi level. Our marks are 25% with nine right signs in ten for each of the first two groups, and 0.5 eV for the third. By those, the first misses. Without GeO₂'s values, whose miss led us to change Ge's PAW file, the first group was 0.29 eV (26.6%) off, and the first misses. 49 more measured values have no calculated one. A measured peak's assignment to a bonding is itself often inferred, and some were measured on another shell, as Ga's and Ge's 3d. Of the shifts in the first two groups, In's 2 were 0.20 eV (41%) off, too small; O's 12 were 0.50 eV (32.1%) off. As a test of the frozen core, HSE06's shifts between gas molecules were set against all-electron ΔSCF in PySCF: Cl 2p was, on average over 2 shifts, 0.04 eV (4%) too large; In 3d was, in one shift, within 0.01 eV (1%); O 1s was, on average over 15 shifts, 0.02 eV (1%) off. In r²SCAN, a cell of twice the area moved six shifts in three clean stacks by up to 0.04 eV (4% of a shift of 1 eV), and a 4 × 4 mesh of k-points by up to 0.01. A shift between two layers includes this model's interface dipole. Its error can only be judged from the band offsets, which have the functional's own error too. In our DFT code's HSE06 its barrier for holes from amorphous InGaZnO₄ into amorphous SiO₂, as a mean over its interfaces, is 0.48 eV (30%) under one laboratory's measurement. Over this study's defects the size checks average 0.02, 0.03 and 0.07 eV at charges 0, ±1 and ±2 (about 9, 3 and 6% of the initial-state changes), though far-reaching forms have none. At ±3 and ±4, where few have one, the correction for the defect's images averages 0.4 eV (25%). No higher charge has one, so those are the least sure. ", "notes": ["With the defect in charge 0, 9 bonds beyond the defect's own atoms have formed or broken, so the changes include a rearrangement of the stack."], "conventions": "A shift is positive where the binding energy is higher, and counts from a layer's mean line in the clean stack: In 3d and O 1s from that of the amorphous InGaZnO₄. A mean line is that of the layer's regular inner atoms, with their mean initial state and the mean screening of up to three of them. A shift's initial-state part is that of the core's Kohn–Sham level in the ground state, and its final-state part is the rest, which comes from how the hole is screened. Each binding energy is calculated as a difference from the same line in a gas, and put on an absolute scale by the measured Cl 2p₃/₂ at 207.22 eV in HCl (as given in Jolly, Lawrence Berkeley Laboratory report LBL-2565, 1974, on an old scale that is probably about 0.2 eV low) and O 1s at 539.9 eV in H₂O (as given in Huang, J. Chem. Theory Comput., 20, 7990, 2024). A shift uses no measured value. The valence edge of amorphous InGaZnO₄ is its bulk's, at the layer's middle in the clean stack, in each functional's own bands, and a crystal's includes spin–orbit coupling. Its distance from this cell's last filled level is our DFT code's, with r²SCAN's for PBEsol. A measurement from the Fermi level is higher by that level's height over the edge. An IAO charge is an atom's charge in our DFT code's intrinsic atomic orbitals, in HSE06, without the hole. Atoms keep their numbers in the clean stack. A depth counts from the plane that divides two layers, which an interface's own atoms can lie on either side of. Interface 1 is amorphous InGaZnO₄ under amorphous SiO₂. Interface 2 is amorphous InGaZnO₄ over amorphous SiO₂. Added atoms follow the last. A change is an atom's binding energy with the defect, less its own in the clean stack. Places in Å count from the defect's centre, with z across the layers.", "mean_lines_of_the_clean_stack": [{"line": "In 3d", "layer": "amorphous InGaZnO₄", "inner_atoms": 8, "of_which_a_hole_counts_in_the_mean": 3, "shift_eV": "the zero", "In 3d binding energy from the valence edge of amorphous InGaZnO₄, less that of gaseous InCl₃ from the vacuum, eV": {"HSE06": -10.94, "r²SCAN": -10.19, "PBEsol": -9.98}, "standard_deviation_of_their_initial_state_shifts_in_PBEsol_eV": 0.25, "slope_of_the_layer's_initial_state_shifts_along_z_in_PBEsol_eV_per_nm": -0.07, "part of the line that is screening by the other layers, in the continuum model, eV": 0.05}, {"line": "O 1s", "layer": "amorphous InGaZnO₄", "inner_atoms": 46, "of_which_a_hole_counts_in_the_mean": 3, "shift_eV": "the zero", "O 1s binding energy from the valence edge of amorphous InGaZnO₄, eV": {"HSE06": 527.93, "r²SCAN": 528.75, "PBEsol": 529.07}, "standard_deviation_of_their_initial_state_shifts_in_PBEsol_eV": 0.33, "slope_of_the_layer's_initial_state_shifts_along_z_in_PBEsol_eV_per_nm": -0.07, "part of the line that is screening by the other layers, in the continuum model, eV": 0.04}, {"line": "O 1s", "layer": "amorphous SiO₂", "inner_atoms": 34, "of_which_a_hole_counts_in_the_mean": 3, "shift_eV": {"HSE06": 1.82, "r²SCAN": 1.83, "PBEsol": 1.73}, "O 1s binding energy from the valence edge of amorphous InGaZnO₄, eV": {"HSE06": 529.75, "r²SCAN": 530.58, "PBEsol": 530.8}, "standard_deviation_of_their_initial_state_shifts_in_PBEsol_eV": 0.21, "slope_of_the_layer's_initial_state_shifts_along_z_in_PBEsol_eV_per_nm": -0.48, "part of the line that is screening by the other layers, in the continuum model, eV": -0.09}], "the_same_atoms_in_the_clean_stack": [{"atom": "In24", "place": "1.8 Å into the amorphous InGaZnO₄ from interface 1", "bonds_angstrom": {"O76": 2.069, "O181": 2.141, "O79": 2.208, "O122": 2.229, "O99": 2.248, "O77": 2.292}, "iao_charge": 1.24, "In 3d shift, eV": {"HSE06": 0.09, "r²SCAN": 0.09, "PBEsol": 0.07}, "parts_of_PBEsol's_shift_eV": {"initial_state": -0.07, "final_state": 0.14}}, {"atom": "O86", "place": "3.9 Å into the amorphous InGaZnO₄ from interface 1", "bonds_angstrom": {"Ga5": 1.937, "Ga12": 1.99, "Zn59": 2.105, "Zn56": 2.112}, "iao_charge": -0.96, "O 1s shift, eV": {"HSE06": 0.72, "r²SCAN": 0.69, "PBEsol": 0.66}, "parts_of_PBEsol's_shift_eV": {"initial_state": 0.76, "final_state": -0.1}}], "with_the_defect": [{"charge": "0", "net_spin_moment_mu_B": 0, "Fermi levels at which our DFT code's HSE06 has it lowest of the charges that stayed at the defect, in eV over the valence edge of amorphous InGaZnO₄ where that layer comes nearest, in a gap of 2.62 eV": [1.24, 2.62], "place": "1.9 Å into the amorphous InGaZnO₄ from interface 1", "new_bonds_angstrom": {"Ga6–O134": 2.18, "In24–Cl247": 2.61, "In36–O131": 2.16, "Zn44–O120": 2.0, "Zn56–Cl246": 2.51, "Zn56–Cl247": 2.34, "Zn58–Cl247": 2.22, "Zn59–Cl246": 2.28}, "broken_bonds_angstrom": {"Ga17–O191": 2.73, "In34–O183": 3.03, "In36–O120": 4.45, "Zn44–O234": 2.36, "Zn48–O105": 3.18, "Zn59–O86": 3.09}, "atoms_with_a_hole": [{"atom": "Cl246", "which": "added", "place": "3.7 Å into the amorphous InGaZnO₄ from interface 1", "bonds_angstrom": {"Zn59": 2.278, "Zn56": 2.506}, "bond_angles_degrees": [106], "iao_charge": -0.51, "Cl 2p₃/₂ binding energy from the valence edge of amorphous InGaZnO₄, eV": {"HSE06": 195.99, "r²SCAN": 196.76, "PBEsol": 196.99}}, {"atom": "Cl247", "which": "added", "place": "0.7 Å into the amorphous InGaZnO₄ from interface 1", "bonds_angstrom": {"Zn58": 2.224, "Zn56": 2.335, "In24": 2.608}, "bond_angles_degrees": [95, 105, 113], "iao_charge": -0.43, "Cl 2p₃/₂ binding energy from the valence edge of amorphous InGaZnO₄, eV": {"HSE06": 197.58, "r²SCAN": 198.32, "PBEsol": 198.46}}, {"atom": "In24", "which": "bonded to the added Cl", "place": "1.8 Å into the amorphous InGaZnO₄ from interface 1", "bonds_angstrom": {"O181": 2.073, "O99": 2.151, "O122": 2.187, "O77": 2.241, "O79": 2.256, "Cl247": 2.608}, "iao_charge": 1.2, "In 3d shift, eV": {"HSE06": 0.73, "r²SCAN": 0.71, "PBEsol": 0.64}, "parts_of_PBEsol's_shift_eV": {"initial_state": 0.57, "final_state": 0.07}, "change_eV": {"HSE06": 0.65, "r²SCAN": 0.62, "PBEsol": 0.57}, "parts_of_PBEsol's_change_eV": {"initial_state": 0.64, "final_state": -0.07}}, {"atom": "O86", "which": "2.9 Å from the defect's centre", "place": "3.5 Å into the amorphous InGaZnO₄ from interface 1", "bonds_angstrom": {"Ga5": 1.882, "Zn56": 1.934, "Ga12": 1.944}, "bond_angles_degrees": [110, 120, 129], "iao_charge": -0.94, "O 1s shift, eV": {"HSE06": 0.31, "r²SCAN": 0.31, "PBEsol": 0.29}, "parts_of_PBEsol's_shift_eV": {"initial_state": 0.21, "final_state": 0.08}, "change_eV": {"HSE06": -0.4, "r²SCAN": -0.37, "PBEsol": -0.38}, "parts_of_PBEsol's_change_eV": {"initial_state": -0.55, "final_state": 0.17}}], "near_atoms_angstrom": {"Cl247": [-0.64, 0.27, 1.2], "Zn56": [-0.68, -1.58, -0.21], "Zn58": [1.49, 0.93, 1.23], "Cl246": [1.04, -0.85, -1.88], "O77": [-0.85, 1.46, -1.83], "O86": [-1.96, -1.32, -1.64], "In24": [-1.54, 2.44, 0.07], "O113": [2.82, -0.46, 0.47], "O131": [0.96, -2.75, -0.02], "O183": [2.14, 1.98, -0.18], "O233": [-1.24, -2.6, 1.57], "O99": [0.12, 3.14, 1.25], "O186": [-3.35, -1.06, 1.68], "Si157": [-2.28, -1.85, 2.6], "O79": [-2.98, 2.07, 1.76], "Zn59": [0.1, -1.15, -3.93], "O204": [-1.36, -1.13, 3.77], "O119": [0.88, 0.59, -4.31], "Ga15": [2.79, 0.48, -3.84], "Zn48": [3.03, -2.64, -2.89], "O89": [2.6, -1.38, -4.29]}, "PBEsol's initial-state changes of the near atoms' lines, with no hole, eV": {"Zn56 2p": 0.58, "Zn58 2p": 0.6, "O77 1s": 0.18, "O86 1s": -0.55, "In24 3d": 0.64, "O113 1s": 0.07, "O131 1s": -0.09, "O183 1s": -0.09, "O233 1s": 0.08, "O99 1s": 0.08, "O186 1s": -0.18, "Si157 2p": -0.04, "O79 1s": 0.14, "Zn59 2p": -0.02, "O204 1s": 0.07, "O119 1s": -0.52, "Ga15 2p": -0.19, "Zn48 2p": 0.35, "O89 1s": 0.08}}], "agreement_of_the_functionals_on_the_changes": {"margin": 0.1, "all methods": {"on_each_atom's_sign": {"agree": 2, "disagree": 0}, "on_each_pair's_order": {"agree": 1, "disagree": 0}}, "r²SCAN against HSE06": {"on_each_atom's_sign": {"agree": 2, "disagree": 0}, "on_each_pair's_order": {"agree": 1, "disagree": 0}, "mean_difference": 0.0, "mean_absolute_difference_as_percent_of_the_mean_size": 5.7, "mean_absolute_difference_in_changes_between_atoms_as_percent_of_their_mean_size": 5.7}, "PBEsol against HSE06": {"on_each_atom's_sign": {"agree": 2, "disagree": 0}, "on_each_pair's_order": {"agree": 1, "disagree": 0}, "mean_difference": -0.03, "mean_absolute_difference_as_percent_of_the_mean_size": 9.5, "mean_absolute_difference_in_changes_between_atoms_as_percent_of_their_mean_size": 9.5}}, "median minutes for one hole on 32 CPUs, with each functional starting from the last one's orbitals": {"PBEsol": 7.1, "r²SCAN": 6.9, "HSE06": 66.6}, "run_times": ["single points of the ground state in VASP, in PBEsol, then r²SCAN, then HSE06, 2 runs (245 to 246 atoms): 3,818 to 4,567 s each on 32 vCPUs (AMD EPYC, Intel Xeon).", "single points with a core hole in VASP, in PBEsol, then r²SCAN, then HSE06, 15 runs (245 to 246 atoms): 3,062 to 6,563 s each on 32 vCPUs (AMD EPYC, Intel Xeon)."]}